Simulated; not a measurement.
{"material": "amorphous SiO₂/largely crystalline HfO₂ with an oxide layer of 50% Sr and 50% Y", "family": "dipole layers between amorphous silica and largely crystalline hafnia", "design": {"dopant": "Sr", "codopant": "Y", "share": 50}, "added_cations_1e14_per_cm2": {"Sr": 3.63, "Y": 3.63}, "method": "Learned potentials made this structure. NEP89 quenched the two films, and PET-MAD relaxed them, and then, with every mass set to 25 u, melted the middle of the stack at 5000 K, held it at 3200 K for 4.5 ps, cooled it to 1400 K in 9 ps and then to 100 K, and relaxed it. r²SCAN at 500 eV (PAW, Γ point, dipole correction) then relaxed it for up to 12 steps, towards 0.12 eV/Å. Atoms tagged 0 stayed where the potentials put them, and those tagged 2 moved as one body. The undoped stacks' and crystalline oxides' values were calculated beforehand in the DFT code, with the same PAW files. A threshold shift is the vacuum step of a blank, which is the same stack with a layer of HfO₂, less this stack's.", "check_against_measurements": "This method missed its check: for six elements, differences between mean shifts were 0.32 V off, where 0.25 was allowed and predicting no change gives 0.44. That supports a large change's direction, and not its size. The other quantities are unchecked. Measured with Sr alone, in other stacks: the most negative of five caps of unknown dose (Kirsch et al., Applied Physics Letters, 2008), whose shifts were 0.25 to 0.6 V in size (Sivasubramani et al., VLSI Symposium 2007). Measured with Y alone, in other stacks: −0.14 V for 0.1 nm of its oxide, and −0.22 V for 0.7 nm (Zheng et al., IEEE Transactions on Electron Devices, 2022).", "limits": "There is no silicon channel, gate metal or fixed charge, and the layer was put at the interface by hand. The potentials have no explicit long-range electrostatics. PET-MAD's energies favour large dipoles more than r²SCAN's do, so it probably exaggerates differences between layers. The slab's free faces can set its gap. The melt's height is fixed by an assumed volume for each oxide, which the added thickness mostly repeats.", "note": "This is one small glass. Its step scatters from glass to glass by 0.6 to 1.2 V, depending on the layer, so only the mean of many is a prediction. A state's shares are as the DFT code divides it among the atoms, and another division would give other shares.", "zero_of_the_shifts": "The blank only adds HfO₂ to HfO₂, which should shift nothing, yet its vacuum step lies 0.26 ± 0.05 V from that of the stack with no layer, for an unknown cause. So the zero of these shifts is unsure by about that much, and those from the blank were mostly more negative than the measured ones.", "threshold_shift_of_all_cells_V": {"mean": -0.611, "standard_error": 0.078, "cells": 128, "mean_from_the_stack_with_no_layer": -0.346}, "r2SCAN": {"vacuum_step_hafnia_less_silica_eV": 0.53, "slab_gap_eV": 3.57, "highest_filled_state_shares": {"O": 0.96, "Si": 0.0, "Hf": 0.04, "Y": 0.0, "Sr": 0.0}, "lowest_empty_state_shares": {"O": 0.69, "Si": 0.23, "Hf": 0.01, "Y": 0.01, "Sr": 0.05}, "threshold_shift_V": -2.21, "largest_force_left_eV_per_angstrom": 0.057, "dopants": {"Sr": {"effective_coordination_number": 4.78, "oxygen_bond_angstrom": 2.495, "share_of_its_oxygens_on_Si": 0.76, "share_of_its_oxygens_on_Hf": 0.18}, "Y": {"effective_coordination_number": 5.56, "oxygen_bond_angstrom": 2.288, "share_of_its_oxygens_on_Si": 0.55, "share_of_its_oxygens_on_Hf": 0.65}}, "Si_O_Si_bridges": 40, "oxygens_on_one_Si": 16, "O_O_bonds": 0}, "structure_from_the_learned_potentials": {"cell_angstrom": [10.5, 10.5, 29.0], "elements": "O O Si O O Si O Si Si O O O Si O O O O O O O O O O Si O O O O O Si Si O Si Si O O O O Si O O O O Si Si O Si Si Si O O Si Si O Si O O O Si O O O Si O Si O O Si O O O Si O O Hf O O O Hf O Hf O O O O O O Hf O O Hf O O O O O Hf O Hf O Hf O Hf O Hf Hf O Hf Hf Hf O Hf O O Hf O O Hf O Hf O Hf O O O O O O O O Hf Hf O Hf O O O O Hf O Hf O O O Y O O Sr O O O O O O Sr Y Y Y O Sr O Sr", "tags": "101110010000011110111100011001100101111000100010100000101101001000011010121221211211122112111121122211222212222121212122112212211112111222211212111111111111111111", "positions_angstrom": [[6.42, 6.916, 10.928], [4.267, 9.809, 8.678], [2.133, 2.646, 10.315], [2.708, 3.228, 11.749], [0.976, 5.115, 12.02], [1.011, 0.326, 6.631], [6.202, 9.382, 6.757], [10.088, 2.165, 11.82], [4.406, 6.244, 7.099], [1.91, 1.123, 5.529], [3.037, 5.492, 7.49], [6.726, 3.792, 5.07], [10.164, 8.204, 6.518], [1.092, 6.83, 10.034], [7.985, 1.638, 14.48], [3.546, 0.861, 14.583], [8.846, 3.193, 11.397], [7.624, 4.59, 7.488], [2.309, 9.531, 10.403], [5.162, 9.85, 13.028], [0.664, 2.011, 10.601], [3.045, 1.456, 9.721], [8.337, 10.475, 7.748], [10.288, 6.881, 9.059], [7.386, 8.302, 8.796], [1.996, 3.881, 9.262], [7.931, 9.077, 11.337], [5.408, 3.419, 7.351], [9.9, 5.67, 8.053], [3.989, 1.362, 16.069], [3.944, 9.863, 14.08], [10.489, 1.35, 7.336], [3.357, 1.663, 6.056], [1.642, 6.519, 11.568], [8.288, 2.269, 6.416], [3.23, 6.559, 11.658], [0.899, 7.601, 12.628], [8.72, 7.585, 16.319], [7.629, 7.813, 10.377], [9.252, 4.658, 5.566], [2.946, 2.609, 7.337], [0.332, 9.541, 5.905], [2.336, 4.372, 14.231], [2.288, 4.052, 7.665], [7.985, 3.82, 6.098], [8.599, 2.178, 9.052], [7.675, 2.6, 10.352], [4.647, 9.438, 7.137], [2.807, 10.42, 9.206], [0.233, 6.815, 5.883], [1.908, 10.267, 7.855], [6.268, 4.406, 8.341], [8.918, 1.454, 7.654], [4.84, 5.424, 5.734], [9.235, 9.024, 15.806], [10.433, 8.205, 8.132], [6.634, 6.034, 16.058], [6.614, 3.82, 9.825], [7.622, 9.087, 7.411], [9.115, 7.077, 10.172], [4.16, 0.255, 6.284], [5.475, 5.844, 8.308], [1.662, 3.912, 12.887], [4.175, 7.852, 6.89], [10.364, 5.351, 6.521], [8.543, 8.26, 6.358], [1.026, 4.237, 6.664], [1.333, 8.315, 14.062], [4.324, 8.866, 15.326], [4.233, 2.712, 5.14], [6.838, 1.553, 11.177], [5.255, 3.833, 5.755], [5.45, 7.893, 20.229], [6.728, 0.774, 23.87], [6.475, 2.585, 19.738], [6.732, 4.273, 23.88], [1.477, 0.772, 23.871], [4.543, 7.762, 17.733], [2.773, 9.514, 23.502], [8.325, 8.759, 19.604], [8.562, 5.793, 20.068], [9.498, 2.521, 22.111], [6.532, 9.836, 17.676], [3.473, 0.117, 17.042], [7.096, 6.123, 18.741], [9.17, 7.773, 23.923], [6.776, 6.02, 21.918], [5.782, 4.086, 16.085], [5.28, 4.275, 20.186], [6.773, 9.523, 21.913], [5.07, 6.28, 19.051], [10.414, 0.658, 20.148], [4.426, 5.061, 17.34], [1.77, 6.998, 17.787], [6.778, 2.53, 21.916], [8.114, 3.894, 19.966], [1.301, 5.923, 19.475], [1.525, 6.018, 21.918], [2.775, 2.517, 23.504], [6.729, 7.774, 23.872], [9.738, 2.512, 19.561], [1.549, 9.633, 18.256], [8.025, 9.52, 23.497], [4.245, 9.516, 22.111], [0.111, 0.771, 22.397], [8.026, 2.519, 23.501], [9.972, 5.117, 15.633], [8.025, 6.02, 23.503], [2.774, 6.015, 23.506], [0.11, 7.77, 22.397], [3.918, 7.767, 23.928], [2.863, 8.502, 17.01], [3.923, 4.266, 23.93], [2.785, 2.017, 19.461], [5.359, 7.768, 22.4], [1.725, 4.392, 18.145], [4.248, 6.018, 22.118], [1.884, 1.172, 18.039], [1.477, 7.767, 23.873], [0.114, 4.271, 22.401], [3.263, 5.618, 19.709], [10.16, 9.368, 19.192], [9.17, 0.768, 23.922], [9.497, 9.522, 22.105], [9.709, 5.867, 18.465], [3.918, 0.762, 23.924], [1.528, 2.527, 21.917], [1.977, 7.468, 15.285], [0.031, 4.4, 20.314], [5.708, 0.768, 20.264], [6.516, 9.509, 19.646], [5.364, 4.27, 22.405], [5.387, 2.803, 18.135], [3.593, 3.704, 18.734], [7.686, 3.688, 16.583], [4.25, 2.52, 22.117], [1.524, 9.518, 21.914], [9.173, 4.268, 23.924], [5.359, 0.768, 22.398], [0.179, 7.633, 20.193], [8.502, 5.639, 16.856], [1.481, 4.27, 23.879], [0.146, 2.154, 17.886], [9.498, 6.02, 22.114], [1.564, 5.269, 16.152], [5.918, 4.242, 14.139], [5.515, 1.841, 15.877], [10.44, 9.39, 11.014], [9.54, 0.728, 12.182], [3.003, 2.504, 16.739], [9.573, 9.895, 17.147], [10.471, 8.999, 14.687], [8.057, 1.608, 18.862], [7.848, 9.592, 15.104], [5.09, 4.943, 12.034], [7.598, 1.147, 16.548], [7.409, 0.239, 12.925], [6.285, 8.208, 16.223], [0.368, 2.896, 13.063], [4.522, 8.541, 11.057], [2.487, 9.33, 13.506], [8.482, 3.827, 14.046]]}, "structure_after_r2SCAN": {"cell_angstrom": [10.5, 10.5, 29.0], "elements": "O O Si O O Si O Si Si O O O Si O O O O O O O O O O Si O O O O O Si Si O Si Si O O O O Si O O O O Si Si O Si Si Si O O Si Si O Si O O O Si O O O Si O Si O O Si O O O Si O O Hf O O O Hf O Hf O O O O O O Hf O O Hf O O O O O Hf O Hf O Hf O Hf O Hf Hf O Hf Hf Hf O Hf O O Hf O O Hf O Hf O Hf O O O O O O O O Hf Hf O Hf O O O O Hf O Hf O O O Y O O Sr O O O O O O Sr Y Y Y O Sr O Sr", "tags": "101110010000011110111100011001100101111000100010100000101101001000011010121221211211122112111121122211222212222121212122112212211112111222211212111111111111111111", "positions_angstrom": [[6.458, 6.876, 10.896], [4.267, 9.809, 8.678], [2.16, 2.627, 10.271], [2.757, 3.209, 11.679], [0.986, 5.092, 11.914], [1.011, 0.326, 6.631], [6.202, 9.382, 6.757], [10.118, 2.175, 11.75], [4.406, 6.244, 7.099], [1.91, 1.123, 5.529], [3.037, 5.492, 7.49], [6.726, 3.792, 5.07], [10.164, 8.204, 6.518], [1.135, 6.792, 9.937], [8.174, 1.811, 14.197], [3.63, 0.996, 14.299], [8.892, 3.232, 11.326], [7.624, 4.59, 7.488], [2.299, 9.496, 10.366], [5.202, 9.974, 12.721], [0.682, 2.02, 10.516], [3.079, 1.442, 9.685], [8.337, 10.475, 7.748], [10.288, 6.881, 9.059], [7.386, 8.302, 8.796], [2.026, 3.888, 9.252], [7.941, 9.082, 11.302], [5.408, 3.419, 7.351], [9.9, 5.67, 8.053], [4.178, 1.488, 15.763], [4.012, 10.0, 13.792], [10.489, 1.35, 7.336], [3.357, 1.663, 6.056], [1.68, 6.483, 11.461], [8.288, 2.269, 6.416], [3.264, 6.498, 11.525], [0.974, 7.602, 12.474], [8.859, 7.765, 16.039], [7.644, 7.808, 10.375], [9.252, 4.658, 5.566], [2.946, 2.609, 7.337], [0.332, 9.541, 5.905], [2.471, 4.434, 14.056], [2.288, 4.052, 7.665], [7.985, 3.82, 6.098], [8.599, 2.178, 9.052], [7.693, 2.643, 10.329], [4.647, 9.438, 7.137], [2.807, 10.408, 9.203], [0.233, 6.815, 5.883], [1.908, 10.267, 7.855], [6.268, 4.406, 8.341], [8.918, 1.454, 7.654], [4.84, 5.424, 5.734], [9.357, 9.194, 15.51], [10.433, 8.205, 8.132], [6.82, 6.154, 15.676], [6.637, 3.866, 9.817], [7.622, 9.087, 7.411], [9.138, 7.076, 10.179], [4.16, 0.255, 6.284], [5.475, 5.844, 8.308], [1.709, 3.912, 12.791], [4.175, 7.852, 6.89], [10.364, 5.351, 6.521], [8.543, 8.26, 6.358], [1.026, 4.237, 6.664], [1.438, 8.419, 13.831], [4.443, 8.995, 15.008], [4.233, 2.712, 5.14], [6.797, 1.616, 11.09], [5.255, 3.833, 5.755], [5.679, 8.097, 19.855], [6.997, 0.988, 23.481], [6.738, 2.79, 19.365], [7.0, 4.488, 23.49], [1.746, 0.986, 23.481], [4.744, 7.91, 17.4], [3.042, 9.728, 23.112], [8.539, 8.893, 19.234], [8.797, 6.028, 19.695], [9.768, 2.736, 21.722], [6.727, 9.992, 17.33], [3.69, 0.259, 16.757], [7.308, 6.304, 18.369], [9.439, 7.988, 23.533], [7.046, 6.234, 21.529], [5.958, 4.207, 15.834], [5.538, 4.468, 19.801], [7.042, 9.738, 21.524], [5.286, 6.45, 18.743], [10.668, 0.871, 19.76], [4.623, 5.235, 17.024], [2.011, 7.159, 17.502], [7.046, 2.744, 21.527], [8.358, 4.12, 19.577], [1.548, 6.109, 19.176], [1.794, 6.232, 21.529], [3.044, 2.732, 23.115], [6.998, 7.989, 23.482], [9.982, 2.735, 19.189], [1.694, 9.796, 17.87], [8.294, 9.734, 23.107], [4.514, 9.73, 21.722], [0.38, 0.986, 22.007], [8.295, 2.734, 23.111], [10.129, 5.306, 15.289], [8.294, 6.235, 23.114], [3.043, 6.23, 23.116], [0.379, 7.985, 22.008], [4.188, 7.982, 23.539], [3.058, 8.657, 16.711], [4.192, 4.48, 23.541], [3.02, 2.167, 19.114], [5.628, 7.982, 22.011], [1.948, 4.552, 17.851], [4.517, 6.232, 21.728], [2.083, 1.336, 17.713], [1.746, 7.982, 23.484], [0.383, 4.485, 22.012], [3.496, 5.76, 19.394], [10.361, 9.563, 18.86], [9.439, 0.982, 23.532], [9.766, 9.736, 21.716], [9.942, 6.058, 18.087], [4.187, 0.977, 23.534], [1.797, 2.742, 21.528], [2.112, 7.598, 15.029], [0.271, 4.601, 19.942], [5.965, 0.98, 19.884], [6.745, 9.703, 19.293], [5.633, 4.484, 22.015], [5.631, 2.976, 17.753], [3.809, 3.868, 18.408], [7.882, 3.845, 16.29], [4.519, 2.734, 21.728], [1.792, 9.733, 21.525], [9.442, 4.483, 23.535], [5.628, 0.982, 22.009], [0.407, 7.829, 19.824], [8.674, 5.798, 16.534], [1.75, 4.485, 23.489], [0.382, 2.374, 17.516], [9.767, 6.235, 21.725], [1.699, 5.436, 15.901], [6.048, 4.268, 13.88], [5.703, 1.915, 15.523], [10.437, 9.382, 10.968], [9.54, 0.737, 12.01], [3.222, 2.653, 16.429], [9.706, 10.109, 16.81], [10.58, 9.144, 14.384], [8.308, 1.794, 18.512], [7.967, 9.728, 14.796], [5.058, 4.837, 11.909], [7.805, 1.312, 16.262], [7.428, 0.342, 12.8], [6.438, 8.326, 15.913], [0.434, 2.879, 12.983], [4.548, 8.469, 10.963], [2.557, 9.442, 13.23], [8.572, 4.044, 13.785]]}, "run_times": ["melt and quench of 2 cells with the learned potential PET-MAD, 64 runs (162 atoms): 1,998 to 7,492 s each on 4 vCPUs (AMD EPYC, Intel Xeon).", "r²SCAN relaxation, 128 runs (162 atoms): 122 to 1,138 s each on 16 vCPUs (AMD EPYC, Intel Xeon).", "HSE06 single point, 4 runs (162 atoms): 464 to 1,174 s each on 16 vCPUs (AMD EPYC, Intel Xeon)."]}